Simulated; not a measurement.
{"subject": "Segregation of B in place of Si to the (211) twin boundary of MoSi2 (C11b)", "series": ["Guests in place of Si at the (211) twin boundary of MoSi2 (C11b), in which the guest changes", "B in place of Si at the grain boundaries of MoSi2 (C11b), in which the boundary changes"], "method": "Plane-wave PAW r²SCAN, at a cutoff of 450 eV, with no spin–orbit coupling, zero-point energy or entropy. The periodic cell has 162 sites and one guest for every 0.85 nm² of the boundary, 8.4 Å from its images. Its size is fixed, and its second boundary, whose atoms are held, is 12.9 Å away. The learned potential PET-MAD proposed forms at the boundary from 46 starts. r²SCAN relaxed 6 of those forms, mostly the likeliest to be lowest. The perfect crystal, in a cell of 81 sites, was searched likewise. Throughout, the perfect crystal included, the guest replaces one Si atom. It may prefer another sort of site, which isn't compared here. A guest beside a vacancy wasn't tried, and a large one may lie lower there. Relaxations ran to 0.015 eV/Å, looser than the program's default, on 4 k-points with a Gaussian smearing of 0.25 eV. Each energy is a single point on 27 k-points, at a smearing of 0.15 eV, with a search for lower electronic states, extrapolated to no smearing. In those the program solves a few k-points and interpolates to the rest, which isn't its default, and the search's trials take a coarser mesh. The other cells' meshes are about as dense. The other methods are such single points on r²SCAN's lowest structures, scaled to their own volume of MoSi2: PBEsol (300 eV, lengths × 0.9978) and RPBE (300 eV, lengths × 1.0101). Neighbours are an element's atoms up to 1.25 times as far as its nearest. A segregation energy is a form's energy less that of the guest's lowest form in the perfect crystal, so a negative one means that the boundary binds it. The perfect crystal's lowest form was also relaxed in r²SCAN in a cell of 432 sites. That changes its lowest energy by -0.05 eV in r²SCAN, -0.03 eV in PBEsol and -0.04 eV in RPBE, and the segregation energies count from there. Whether the guest would dissolve or precipitate isn't tested.", "known_errors": "In our tests on 6 cases in conducting compounds, twice the area moved the lowest segregation energy by 0.03 eV on average (3% of the mean size, and at most 0.05 eV), and the change in the work of separation by 0.02 eV on average (2% of the mean size, and at most 0.03 eV). Harder searches on other potentials found a form over 0.05 eV lower, in the bulk or at the boundary, in 1 of 20 random cases, and on the faces in 1 of 20. The wider cells were of NiAl, RuAl and TiN, the searches were in those, ZrN and TaN, and neither had a silicide or an antisite. In MoSi2 and WSi2 a defect's energy can converge slowly with the cell's size. So a weak binding's sign may differ at a lower coverage. ", "lab_check": "Too few measurements could be compared to pass or fail our segregation energies in conducting compounds. Against the only one, a loosely measured free energy in NiAl, r²SCAN bound the guest too strongly, by 438% of the measured size.", "clean_boundary": {"method": "r²SCAN", "crystal": "C11b", "disorientation_deg": 42.11, "energy_J_m2": 1.551, "excess_volume_A": 0.22, "work_of_separation_J_m2": 3.24, "roomiest_hole_radius_A": 2.23, "roomiest_hole_radius_in_the_bulk_A": 1.73, "repeat_in_coincidence_cells": 1, "found_by": "A search of 886 trials on interatomic potentials, ranked by the learned PET-MAD, varied the grains' slide, the boundary's number of atoms and its repeat, at the crystal's composition. r²SCAN relaxed the lowest candidates, and this is the lowest of those that ended soundly, or the simplest that ties with it."}, "in_the_perfect_crystal": [{"form": "in place of Si", "r²SCAN": {"site_without_the_guest": {"neighbours": "9 Si at a mean 2.88 Å and 5 Mo at a mean 2.60 Å", "Voronoi_volume_A3": 13.4}, "guest_to_neighbours_A": {"Si": [2.38, 2.61, 2.61, 2.61, 2.62], "Mo": [2.51, 2.51, 2.51, 2.51, 2.77]}, "guest_Voronoi_volume_A3": 12.7, "largest_move_of_the_host_A": 0.09, "guest_Bader_charge_e": -0.56}}], "at_the_boundary": [{"form": "in place of Si, on the plane (the tightest site)", "such_places_per_nm2": 3.51, "r²SCAN": {"site_without_the_guest": {"neighbours": "5 Si at a mean 2.58 Å and 4 Mo at a mean 2.48 Å", "Voronoi_volume_A3": 13.2}, "guest_to_neighbours_A": {"Si": [2.23, 2.23, 2.58, 2.77, 2.77], "Mo": [2.32, 2.32, 2.44, 2.54]}, "guest_Voronoi_volume_A3": 11.9, "largest_move_of_the_host_A": 0.16, "guest_Bader_charge_e": -0.72, "segregation_energy_eV": -1.04}}, {"form": "in place of Si, 1.2 Å from the plane", "such_places_per_nm2": 7.03, "r²SCAN": {"site_without_the_guest": {"neighbours": "7 Si at a mean 2.73 Å and 4 Mo at a mean 2.59 Å", "Voronoi_volume_A3": 13.9}, "guest_to_neighbours_A": {"Mo": [2.28, 2.55, 2.63, 2.67], "Si": [2.29, 2.4, 2.51, 2.64, 2.66]}, "guest_Voronoi_volume_A3": 12.5, "largest_move_of_the_host_A": 0.18, "guest_Bader_charge_e": -0.64, "segregation_energy_eV": -0.46}}, {"form": "in place of Si, 2.0 Å from the plane", "such_places_per_nm2": 7.03, "r²SCAN": {"site_without_the_guest": {"neighbours": "5 Si at a mean 2.57 Å and 5 Mo at a mean 2.61 Å", "Voronoi_volume_A3": 13.3}, "guest_to_neighbours_A": {"Si": [2.21, 2.33, 2.62, 2.7, 2.76], "Mo": [2.45, 2.47, 2.47, 2.57, 2.87]}, "guest_Voronoi_volume_A3": 12.4, "largest_move_of_the_host_A": 0.22, "guest_Bader_charge_e": -0.67, "segregation_energy_eV": -0.28}}, {"form": "in place of Si, 3.4 Å from the plane", "such_places_per_nm2": 7.03, "r²SCAN": {"site_without_the_guest": {"neighbours": "5 Si at a mean 2.58 Å and 5 Mo at a mean 2.60 Å", "Voronoi_volume_A3": 13.2}, "guest_to_neighbours_A": {"Si": [2.34, 2.34, 2.61, 2.65, 2.69], "Mo": [2.44, 2.48, 2.5, 2.51, 2.84]}, "guest_Voronoi_volume_A3": 12.2, "largest_move_of_the_host_A": 0.23, "guest_Bader_charge_e": -0.6, "segregation_energy_eV": -0.19}}, {"form": "in place of Si, on the plane (the roomiest site)", "such_places_per_nm2": 3.51, "r²SCAN": {"site_without_the_guest": {"neighbours": "5 Si at a mean 2.67 Å and 6 Mo at a mean 2.85 Å", "Voronoi_volume_A3": 15.3}, "guest_off_that_site_A": 0.96, "guest_to_neighbours_A": {"Si": [2.03, 2.03], "Mo": [2.27, 2.27, 2.6]}, "guest_Voronoi_volume_A3": 14.2, "largest_move_of_the_host_A": 0.16, "guest_Bader_charge_e": -1.22, "segregation_energy_eV": -0.16}}, {"form": "in place of Si, 2.5 Å from the plane", "such_places_per_nm2": 7.03, "r²SCAN": {"site_without_the_guest": {"neighbours": "8 Si at a mean 2.84 Å and 5 Mo at a mean 2.63 Å", "Voronoi_volume_A3": 13.9}, "guest_to_neighbours_A": {"Mo": [2.35, 2.5, 2.57, 2.67], "Si": [2.38, 2.47, 2.48, 2.64, 2.94]}, "guest_Voronoi_volume_A3": 13.0, "largest_move_of_the_host_A": 0.13, "guest_Bader_charge_e": -0.54, "segregation_energy_eV": 0.01}}], "lowest_form": {"segregation_energy_eV": {"r²SCAN": -1.04, "PBEsol": -1.03, "RPBE": -0.97}, "agreement": "The methods agree on the sign. In r²SCAN, PBEsol and RPBE the boundary binds the guest. They span 0.07 eV, or 7% of the largest."}, "cohesion": {"method": "The cell is parted at the weakest cut that was found for the clean boundary (others may be as weak) by 13 Å of vacuum, with a dipole correction, and relaxed. The change in the work of separation is the guest's energy on the faces less that in its lowest form at the boundary (Rice and Wang's measure), so a positive one strengthens it and a negative one embrittles it. This is ideal brittle parting, with no plasticity, and it matters only as far as the guest gathers there. r²SCAN relaxed 3 of the potential's forms on the faces.", "lab_check": "Too few measurements could be compared to pass or fail our changes to cohesion in conducting compounds. r²SCAN had the right sign for 0 of 2 guests that mechanical tests find to strengthen NiAl's boundaries, or for 2 of 2 with the guest left where the cut finds it. No other compound was checked.", "with_the_guest_in_its_lowest_form_on_or_just_under_either_face": {"form": "in place of Si, 1.1 Å beneath the outermost plane of a face that ends in Mo and Si, though open to the vacuum", "r²SCAN": {"site_without_the_guest": {"neighbours": "3 Si at a mean 2.68 Å and 3 Mo at a mean 2.57 Å"}, "guest_off_that_site_A": 1.23, "guest_to_neighbours_A": {"Si": [2.02, 2.05, 2.08], "Mo": [2.28, 2.39, 2.46]}, "largest_move_of_the_host_A": 0.31, "guest_Bader_charge_e": -1.6, "change_in_work_function_eV": -0.21, "segregation_energy_eV": -0.63}, "change_in_work_of_separation_eV_per_guest": {"r²SCAN": 0.41, "PBEsol": 0.56, "RPBE": 0.48}, "at_this_coverage": {"r²SCAN": {"J_m2": 0.08, "percent_of_the_clean_work": 2.4}}, "agreement": "The methods agree on the sign. In r²SCAN, PBEsol and RPBE it raises the work of separation of the boundary. They span 0.15 eV, or 27% of the largest."}, "with_the_guest_left_where_that_cut_finds_it": "the same form"}, "structure": {"about": "The lowest form at the boundary, relaxed in r²SCAN, in Å, from the guest outwards. The boundary is normal to z.", "cell": [[9.307, 3.974, 0.0], [-2.864, 7.948, 0.0], [0.0, 0.0, 25.791]], "atoms": "B 0.00 0.00 0.00; Si 0.79 0.96 -1.85; Si 0.78 0.96 1.85; Mo 0.82 -1.57 -1.51; Mo 0.81 -1.57 1.51; Mo -2.02 -1.37 0.00; Mo 0.05 2.54 0.00; Si -2.23 1.29 0.00; Si -1.33 -0.42 -2.40; Si -1.33 -0.42 2.40; Si 3.03 -0.20 1.22; Si 3.03 -0.20 -1.22; Si 2.68 -2.61 0.00; Si -1.29 -2.95 -1.98; Si -1.29 -2.95 1.98; Mo -1.29 2.14 -2.93; Mo -1.29 2.14 2.93; Mo 2.98 2.37 1.56; Mo 2.98 2.37 -1.56; Si 1.55 -0.69 -3.81; Si 1.55 -0.69 3.81; Si -4.12 -0.20 -1.21; Si -4.12 -0.20 1.21; Si 0.82 3.52 2.44; Si 0.82 3.52 -2.44; Si 0.88 -4.18 -1.21; Si 0.88 -4.18 1.21; Si -2.28 -3.88 0.00; Si 2.00 4.04 0.00; Mo -0.58 -2.10 -4.32; Mo -0.58 -2.10 4.32; Si -0.58 0.47 -4.80; Si -0.58 0.47 4.80; Mo -3.44 -1.84 -2.93; Mo -3.44 -1.84 2.93; Si -3.42 0.74 -3.41; Si -3.42 0.74 3.41; Si 1.59 -3.22 -3.40; Si 1.59 -3.22 3.40; Mo 1.56 1.87 4.32; Mo 1.56 1.88 -4.31; Si 4.85 1.37 0.00; Mo -4.17 2.38 -1.55; Mo -4.17 2.38 1.55; Mo 3.72 -1.84 2.93; Mo 3.72 -1.84 -2.93; Si 3.73 0.74 3.41; Si 3.73 0.74 -3.41; Mo 5.07 -1.41 0.00; Si -2.74 -0.97 -5.24; Si -2.74 -0.97 5.24; Si -0.59 3.01 -5.24; Si -0.59 3.01 5.24; Si -0.59 -4.67 -3.83; Si -0.59 -4.67 3.83; Si -3.47 -4.41 -2.43; Si -3.47 -4.41 2.43; Si 2.99 4.98 1.98; Si 3.00 4.98 -1.98; Si 3.70 3.27 3.83; Si 3.70 3.27 -3.83; Si -2.73 -3.51 -4.82; Si -2.73 -3.51 4.82; Mo -2.73 1.61 -5.74; Mo -2.74 1.61 5.74; Si 2.28 0.22 -6.20; Si 2.28 0.22 6.20; Mo 2.28 -2.36 -5.74; Mo 2.27 -2.36 5.74; Si 1.57 4.44 4.81; Si 1.57 4.44 -4.81; Si 0.13 -1.22 -6.67; Si 0.13 -1.22 6.67; Si 4.42 -0.97 5.24; Si 4.42 -0.97 -5.24; Si 0.13 -3.75 -6.20; Si 0.13 -3.75 6.20; Mo 0.13 1.36 -7.13; Mo 0.13 1.36 7.14; Mo -5.60 1.88 -4.32; Mo -5.60 1.88 4.32; Mo 4.42 1.61 5.74; Mo 4.43 1.61 -5.74; Si 2.27 2.75 -6.66; Si 2.27 2.75 6.66; Mo -2.02 -2.62 -7.14; Mo -2.02 -2.62 7.14; Si -2.01 -0.04 -7.63; Si -2.01 -0.04 7.63; Si -4.88 0.22 -6.20; Si -4.88 0.22 6.20; Si 0.14 3.94 -7.63; Si 0.14 3.94 7.63; Si -2.02 2.50 -8.06; Si -2.03 2.50 8.06; Si -2.02 -5.20 -6.67; Si -2.02 -5.20 6.67; Si 2.99 -1.47 -8.06; Si 2.99 -1.47 8.06; Mo 0.85 -2.88 -8.56; Mo 0.84 -2.88 8.56; Si 0.85 -0.30 -9.04; Si 0.85 -0.30 9.04; Mo 2.99 1.09 -8.56; Mo 2.99 1.09 8.56; Si -4.17 -1.47 -8.06; Mo 2.28 5.33 -7.14; Mo 2.28 5.33 7.14; Si -4.17 -1.47 8.06; Si 5.15 -0.04 -7.63; Si 5.15 -0.04 7.63; Mo -4.17 1.09 -8.56; Mo -4.17 1.09 8.56; Si -1.33 -1.75 -9.47; Si -1.33 -1.75 9.47; Si 0.82 2.23 -9.46; Si 0.82 2.23 9.47; Mo -1.31 0.83 -9.95; Mo -1.31 0.83 9.95; Si -1.30 -4.28 -9.04; Si -1.30 -4.28 9.04; Si 3.00 3.67 -9.04; Si 3.00 3.67 9.04; Mo -3.46 -3.14 -9.95; Mo -3.46 -3.14 9.95; Si -3.42 -0.57 -10.44; Si -3.42 -0.57 10.44; Si -1.27 3.41 -10.44; Si -1.27 3.41 10.44; Mo 0.83 4.81 -9.95; Mo 0.83 4.81 9.95; Si 3.74 -0.57 -10.44; Si 3.74 -0.57 10.44; Si 1.57 -2.01 -10.90; Si 1.57 -2.01 10.91; Si 5.83 -1.75 -9.47; Si 5.83 -1.75 9.47; Mo 1.57 0.59 -11.33; Mo 1.57 0.59 11.33; Si -3.45 1.96 -10.90; Si -3.45 1.96 10.91; Si 3.71 1.96 -10.90; Si 3.71 1.96 10.91; Si -0.62 -0.80 -11.67; Si -0.62 -0.80 11.67; Mo -0.57 -3.38 -11.33; Mo -0.57 -3.38 11.33; Si 1.53 3.18 -11.67; Si 1.53 3.18 11.67; Mo 3.72 4.57 -11.33; Mo 3.72 4.57 11.33; Si -2.76 -4.77 -11.67; Si -2.76 -4.77 11.67; Si -0.26 1.61 -12.89; Mo -2.66 0.40 -12.89; Si 2.54 -1.08 -12.89; Si -2.41 -2.36 -12.89; Si -2.47 2.90 -12.89; Mo 2.35 -3.57 -12.89; Mo 4.50 0.40 -12.89; Si -4.62 -1.08 -12.89; Si 4.75 -2.36 -12.89"}, "run_times": ["relaxations with the learned potential PET-MAD, which propose the guest's sites, 3 runs (81 to 162 atoms): 61 to 251 s each on 16 vCPUs (AMD EPYC, Intel Xeon).", "r²SCAN relaxation, 16 runs (81 to 162 atoms): 65 to 549 s each on 8 vCPUs (AMD EPYC, Intel Xeon).", "r²SCAN single point, with a search for lower electronic states, in the DFT code, 4 runs (81 atoms): 231 to 309 s each on 8 vCPUs (AMD EPYC).", "PBEsol stresses of the perfect crystal, for its lattice, in the DFT code (3 atoms): 20 s on 16 vCPUs (AMD EPYC).", "PBEsol single point, with a search for lower electronic states, in the DFT code, 4 runs (81 atoms): 78 to 132 s each on 8 vCPUs (AMD EPYC).", "RPBE stresses of the perfect crystal, for its lattice, in the DFT code (3 atoms): 19 s on 16 vCPUs (AMD EPYC).", "RPBE single point, with a search for lower electronic states, in the DFT code, 4 runs (81 atoms): 85 to 111 s each on 8 vCPUs (AMD EPYC).", "r²SCAN single point, with a search for lower electronic states, in the DFT code, 8 runs (162 atoms): 27 to 47 s each on one H200.", "PBEsol single point, with a search for lower electronic states, in the DFT code, 4 runs (162 atoms): 14 to 23 s each on one H200.", "RPBE single point, with a search for lower electronic states, in the DFT code, 3 runs (162 atoms): 22 to 25 s each on one H200.", "RPBE single point, with a search for lower electronic states, in the DFT code, 3 runs (162 to 432 atoms): 17 to 32 s each on one H100.", "r²SCAN single point, with a search for lower electronic states, in the DFT code (162 atoms): 1,088 s on 16 vCPUs (AMD EPYC).", "rev-vdW-DF2 stresses of the perfect crystal, for its lattice, in the DFT code (3 atoms): 36 s on 16 vCPUs (Intel Xeon).", "rev-vdW-DF2 single point, with a search for lower electronic states, in the DFT code, 2 runs (81 atoms): 101 to 112 s each on 8 vCPUs (AMD EPYC).", "r²SCAN relaxation (432 atoms): 19 s on one H100.", "r²SCAN single point, with a search for lower electronic states, in the DFT code, 2 runs (432 atoms): 49 to 69 s each on one H100.", "PBEsol single point, with a search for lower electronic states, in the DFT code, 2 runs (432 atoms): 21 to 35 s each on one H100.", "rev-vdW-DF2 single point, with a search for lower electronic states, in the DFT code, 2 runs (432 atoms): 21 to 34 s each on one H100."]}